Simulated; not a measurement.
{"reaction": "Ga(OtBu) → Ga + OtBu", "what": "Loss of OtBu from (tert-butoxo)gallium as a radical, in the gas", "ligands": {"OtBu": "tert-butoxo"}, "about": "Each species is calculated as one uncharged molecule in vacuum, in its lowest form found, whatever its form in a real solid, liquid or vapour. Molecules are chosen to fill series, and some have never been made.", "series": ["Loss of OtBu from M(OtBu) as a radical, in the gas", "Loss of X from GaX as a radical, in the gas"], "method": {"program": "The DFT code, in Gaussian basis sets, with all electrons and scalar relativity (X2C).", "structures": "Shapes, conformers and spins were searched with the learned potential OrbMol-v2. The lowest few of each spin were then relaxed in PBE0-D3(BJ), which also gave the harmonic vibrations. That used x2c-TZVPPall on C and H, and the energies' basis on other atoms.", "energies": "Single points on those structures, each with a search for lower electronic states, in x2c-TZVPPall (quadruple zeta from K on) with added diffuse functions, and with no counterpoise correction. Open shells are unrestricted, and so is a singlet where that lowers it. Each species has the spin that is lowest in ωB97M-V, which is the main method. ωB97M(2) is a double hybrid.", "CCSD(T)": "On restricted Hartree–Fock orbitals, in x2c-TZVPPall, plus MP2's change on going to x2c-QZVPPall with added diffuse functions. Hf to Hg instead have cc-pwCVTZ-PP and cc-pwCVQZ-PP, with core potentials. The valence is correlated, with any shells just under it, and the rest is frozen. It isn't extrapolated to a complete basis.", "thermal_terms": "An ideal gas at 1 bar, of rigid rotors with PBE0-D3(BJ)'s unscaled harmonic vibrations. The entropy of modes under about 100 cm⁻¹ is damped by Grimme's formula. Only one conformer counts, so entropies and free energies of floppy molecules are rough. All the methods share these terms, and the spin–orbit shift.", "charges_and_bond_orders": "Intrinsic charges and spin populations come from the DFT code's own form of intrinsic atomic orbitals, and bond orders are Wiberg–Mayer indices in similar orbitals.", "spin_orbit_coupling": "Only degenerate radicals' first-order lowering is counted, from their PBE0 orbitals, or for a free atom from the DFT code's built-in PBE atom."}, "check_against_measurements": "This reaction counts as unchecked, as the check had too few cases like it. On 36 measured main-group bond enthalpies (nearly all to H, halogens or alkyls, and none of them to Ga or In), ωB97M-V is off by a mean of 10 kJ/mol (3.1%), and passes the marks that were set beforehand.", "check_of_the_search": "Of 139 random reactions that were searched again, with 2.5 times the effort and other random starts, 0 of 263 species and 2 of 32 saddles came out over 4 kJ/mol lower. The largest fall in a barrier was 41 kJ/mol (13%). The reaction enthalpies moved by a mean of 0.1 kJ/mol (0.04%). That leaves out 1 whose repeat hadn't ended.", "products_less_reactants": {"enthalpy_at_298_K_kJ_per_mol": {"ωB97M-V": 399.1, "PBE0-D3(BJ)": 387.7, "r²SCAN-D4": 392.1, "ωB97M(2)": 411.2, "CCSD(T)": 409.6}, "agreement": "The 5 values agree on its sign. They span 23 kJ/mol, or 6% of ωB97M-V's.", "its_parts_kJ_per_mol": {"ωB97M-V electronic energy": 410.7, "spin–orbit shift": -7.9, "PBE0-D3(BJ) zero-point energy": -6.0, "heating to 298 K": 2.4}, "PBE0-D3(BJ)_entropy_at_298_K_J_per_mol_K": 116, "ωB97M-V_Gibbs_energy_at_1_bar_kJ_per_mol": {"298 K": 365, "500 K": 339, "700 K": 312}, "D3(BJ)_dispersion's_part_of_PBE0's_value_kJ_per_mol": 9.1}, "the_broken_bond_in_PBE0-D3(BJ)": {"ligand": "OtBu", "distances_Å": {"Ga–O": 1.788}, "bond_order": 1.02, "relaxed_force_constant_N_per_m": 273, "ligand's_intrinsic_charge_e": -0.41, "ligand's_Bader_charge_e": -0.68, "electronic_energy_to_part_the_unrelaxed_fragments_kJ_per_mol": 403, "their_relaxation_afterwards_kJ_per_mol": {"the rest": 0, "the ligand": -5}}, "ceilings_on_the_rate": {"method": "A rough ceiling, as no path was searched: the equilibrium constant, times the rate at which the two products would rejoin if every collision of hard spheres 5 Å across did so, and at most kT/h. A barrier to rejoining, a change of spin or the need to line up makes the real rate lower, perhaps by powers of ten. It's the forward rate alone, in the high-pressure limit, so a small molecule at a reactor's pressure can be far slower, and a surface far faster. The rates aren't checked against measurements, and an error of 10 kJ/mol changes one 8-fold at 300 °C. The methods share their entropies, whose error can be tenfold too, and isn't in the spread.", "200 °C": {"log10_of_the_rate_per_s": {"ωB97M-V": -28.0, "PBE0-D3(BJ)": -26.7, "r²SCAN-D4": -27.2, "ωB97M(2)": -29.3, "CCSD(T)": -29.1}, "spread_across_methods_in_powers_of_ten": 2.6, "in_ωB97M-V": {"set_by": "the products' parting", "ΔH_kJ_per_mol": 400, "log10_of_the_prefactor_of_exp(−ΔH/RT)_per_s": 16.2}}, "300 °C": {"log10_of_the_rate_per_s": {"ωB97M-V": -20.2, "PBE0-D3(BJ)": -19.2, "r²SCAN-D4": -19.6, "ωB97M(2)": -21.3, "CCSD(T)": -21.2}, "spread_across_methods_in_powers_of_ten": 2.1, "in_ωB97M-V": {"set_by": "the products' parting", "ΔH_kJ_per_mol": 401, "log10_of_the_prefactor_of_exp(−ΔH/RT)_per_s": 16.3}}, "400 °C": {"log10_of_the_rate_per_s": {"ωB97M-V": -14.8, "PBE0-D3(BJ)": -13.9, "r²SCAN-D4": -14.2, "ωB97M(2)": -15.7, "CCSD(T)": -15.6}, "spread_across_methods_in_powers_of_ten": 1.8, "in_ωB97M-V": {"set_by": "the products' parting", "ΔH_kJ_per_mol": 401, "log10_of_the_prefactor_of_exp(−ΔH/RT)_per_s": 16.4}}}, "species": [{"species": "Ga(OtBu)", "name": "(tert-butoxo)gallium", "formula": "C4H9GaO", "spin": "singlet", "spins_tried": ["singlet", "triplet"], "starts_relaxed": {"by the learned potential": 30, "by DFT, until clearly higher": 3}, "in_PBE0-D3(BJ)": {"bonds_to_the_centre": [{"ligand": "OtBu", "count": 1, "distances_Å": {"Ga–O": 1.788}, "bond_order": 1.02, "relaxed_force_constant_N_per_m": 273, "ligand's_intrinsic_charge_e": -0.41}], "centre's_charge_e": {"intrinsic": 0.41, "Bader": 0.68}, "dipole_moment_D": 0.65, "highest_filled_level_eV": -7.05, "orbital_gap_eV": 6.07, "zero_point_energy_kJ_per_mol": 327.2, "entropy_at_298_K_J_per_mol_K": 375, "strongest_harmonic_infrared_bands_[cm⁻¹,km/mol]": [[1042, 250], [1227, 216], [1384, 49], [3042, 49], [3131, 133]], "atoms_Å": "Ga 0.000 0.000 0.000; C -1.850 -2.650 -2.373; C -1.877 -1.135 -2.209; C -1.755 -0.456 -3.567; C -3.167 -0.704 -1.519; O -0.773 -0.757 -1.424; H -0.913 -2.957 -2.840; H -1.923 -3.135 -1.398; H -2.679 -2.994 -2.995; H -1.760 0.629 -3.447; H -2.580 -0.736 -4.225; H -0.817 -0.744 -4.045; H -3.246 -1.177 -0.538; H -3.179 0.380 -1.386; H -4.044 -0.986 -2.106"}}, {"species": "Ga", "name": "gallium atom", "formula": "Ga", "spin": "doublet", "⟨S²⟩_in_ωB97M-V": 0.753, "spins_tried": ["doublet", "quartet"], "in_PBE0-D3(BJ)": {"centre's_intrinsic_spin_population": 1.0, "dipole_moment_D": 0.0, "highest_filled_level_eV": -3.76, "orbital_gap_eV": 1.87, "zero_point_energy_kJ_per_mol": 0.0, "entropy_at_298_K_J_per_mol_K": 169, "atoms_Å": "Ga 0.000 0.000 0.000"}}, {"species": "OtBu", "name": "tert-butoxyl radical", "formula": "C4H9O", "smiles": "CC(C)(C)[O]", "spin": "doublet", "⟨S²⟩_in_ωB97M-V": 0.754}], "run_times": ["search over shapes, conformers and spins, with the learned potential OrbMol-v2, 2 runs (14 to 15 atoms): 17 to 36 s each on 4 vCPUs (AMD EPYC, Intel Xeon).", "PBE0-D3(BJ) relaxations and vibrations, in the DFT code (15 atoms): 212 s on 8 vCPUs (AMD EPYC).", "single points in four functionals, with PBE0's charges and bond orders, in the DFT code (15 atoms): 69 s on 8 vCPUs (AMD EPYC).", "PBE0-D3(BJ) relaxations and vibrations, in the DFT code, 2 runs (1 to 14 atoms): 8 to 50 s each on 4 vCPUs (AMD EPYC).", "single points in four functionals, with PBE0's charges and bond orders, in the DFT code, 2 runs (1 to 14 atoms): 12 to 85 s each on 4 vCPUs (AMD EPYC).", "CCSD(T) in a triple-zeta basis, and MP2 in a quadruple-zeta one, in the DFT code, 2 runs (14 to 15 atoms): 95 to 158 s each on 16 vCPUs (AMD EPYC).", "CCSD(T) in a triple-zeta basis, and MP2 in a quadruple-zeta one, in the DFT code (1 atoms): 7 s on 4 vCPUs (AMD EPYC).", "PBE0-D3(BJ) single points of the two unrelaxed fragments, in the DFT code (14 atoms): 14 s on 4 vCPUs (AMD EPYC)."]}